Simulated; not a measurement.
{"formula": "Sr3FeTiO7", "space_group": "I4mm", "property": "lattice thermal conductivity", "of": {"temperature_K": 300}, "method": {"name": "harmonic phonons by finite displacements in r²SCAN+U", "program": "Our DFT code for the forces and phonopy 4.13 for the interpolation, with our own scripts for the force constants and sums", "known_error": "In our tests of r²SCAN, 11 of 136 crystals with a measured structure had an imaginary mode, and in 7 crystals whose lowest mode was at 20i to 73i cm⁻¹, VASP's lay within 9 cm⁻¹ of it."}, "notes": ["The electrons are smeared by 0.15 eV, which weakens any anomaly that comes from the Fermi surface.", "r²SCAN can invent an imaginary mode in a magnetic metal: in our test it gave a stable ferromagnet (hcp Co) a large one, in two programs.", "The k-points can move a metal's low modes far: in our tests a denser mesh raised one by half in one metal, and made a large imaginary one real in another.", "Wavevectors q are in the reciprocal axes of the conventional cell.", "The remaining notes are on the crystal's structure and ground state.", "r²SCAN+U can choose the wrong magnetic order, or give one to a crystal that really has none."], "caution": "Some of these results are doubtful; see the notes after them.", "structure": {"cell": {"a": 3.891, "c": 20.156}, "sites": [["Sr", "2a", 0, 0, 0], ["Sr", "2a", 0, 0, 0.179], ["Sr", "2a", 0, 0, 0.3668], ["Fe", "2a", 0, 0, 0.5847], ["Ti", "2a", 0, 0, 0.7791], ["O", "2a", 0, 0, 0.4894], ["O", "2a", 0, 0, 0.68], ["O", "2a", 0, 0, 0.8756], ["O", "4b", 0, 0.5, 0.0857], ["O", "4b", 0, 0.5, 0.2777]], "relaxed_in": "r²SCAN+U (U = 2.5 eV on Fe and 1.4 eV on Ti)", "starting_structure": "a calculated one, made by putting other elements into a structure from the Materials Project or the Crystallography Open Database and relaxing it with the learned potential PET-OMat"}, "values": {"conductivity_W_per_m_K": null}, "ground_state": {"method": "r²SCAN+U", "program": "our DFT code", "energy_above_hull_meV_per_atom": 5, "magnetic_order": "ferromagnetic", "kind_of_order_is_decided_in_this_method": false}, "notes_on_the_results": {"notes": ["No conductivity was calculated, since the Boltzmann equation needs every phonon to be real.", "The imaginary modes weren't calculated again with more k-points, although too few can make one where the bands are steep.", "There are imaginary modes at 2 of the 4 wavevectors that were calculated. The lowest calculated mode is 416i cm⁻¹ at q = (1/2, 1/2, 0). It has 100% of its kinetic energy on O, and moves the atoms mostly perpendicular to c. O moves furthest. So the crystal, as calculated, would distort at 0 K.", "The remaining notes are on the crystal's structure and ground state.", "The magnetic order is undecided, since the lowest states are too close to rank with confidence.", "The Fe ions lie on a symmetry axis and, by a rough count from the net moment, may have their d level partly filled, and no run started from a Jahn–Teller distortion that alternates from ion to ion. So r²SCAN+U could have missed a gap that needs such a distortion, or an order of the orbitals or charges.", "The crystal comes out as a metal with its U, which suits insulators: a U favours moments, and an order of charges or orbitals that would open a gap can be missed."]}, "run_times": {"this_property": ["Our DFT code, r²SCAN+U single point, 67 runs (spin-polarised): from 19 s (12 atoms, 512 k-points) to 2.0 min (24 atoms, 256 k-points) on 16 vCPUs, summing to 88 min.", "phonopy, phonon spectrum and thermal properties from given force constants (12 atoms): 2 s on 4 vCPUs (AMD EPYC).", "phonopy, phonon density of states from given force constants (12 atoms): 1 s on 4 vCPUs (AMD EPYC).", "Together these used 24 vCPU-hours."]}}